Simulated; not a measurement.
{"formula": "CuNiV4O12", "space_group": "C2", "property": "surface energy and band edges", "of": {"face": "(1 1 0)", "terminations": ["O, with NiO at 0.32 Å beneath it as cut", "O, with CuO at 0.31 Å beneath it as cut"]}, "method": {"name": "r²SCAN+U (U = 2.4 eV on Ni and 1 eV on V) on a slab", "program": "dft"}, "notes": ["The cut breaks 5.4 Cu–O (1.99 to 2.34 Å) and 5.4 Ni–O (2.02 to 2.18 Å) bonds per nm², for the two new faces together.", "The slab's two sides differ, so its energy and stress are their means, and any pair of numbers is in the order of the terminations.", "With a U, the d or f electrons at a face may have several states, and no other was sought.", "The slab is bare and stoichiometric. A learned potential (PET-OMat) chose its cut.", "The remaining notes are on the crystal's structure and ground state.", "r²SCAN binds monovalent Cu in oxides too weakly against divalent Cu and the metal, by about 0.1 eV for each Cu atom in our test against measurement. So it makes Cu₂O unstable against CuO and Cu, though the real one is stable.", "r²SCAN+U can choose the wrong magnetic order, or give one to a crystal that really has none."], "caution": "Some of these results are doubtful; see the notes after them.", "structure": {"cell": {"a": 9.76, "b": 8.753, "c": 5.822, "beta": 109.39}, "sites": [["Cu", "2a", 0, -0.0021, 0], ["Ni", "2b", 0, 0.8363, 0.5], ["V", "4c", 0.1996, 0.5063, 0.4835], ["V", "4c", 0.205, 0.3229, 0.9915], ["O", "4c", 0.1103, 0.8376, 0.8924], ["O", "4c", 0.1203, 0.003, 0.4215], ["O", "4c", 0.1353, 0.4249, 0.1873], ["O", "4c", 0.1418, 0.4008, 0.6975], ["O", "4c", 0.1438, 0.6842, 0.4718], ["O", "4c", 0.1474, 0.1444, 0.9829]], "relaxed_in": "r²SCAN+U (U = 2.4 eV on Ni and 1 eV on V)", "starting_structure": "a calculated one from the Materials Project", "slab": {"atoms": 54, "thickness_A": 19.0, "surface_cell": {"a": 5.82, "b": 6.55, "gamma": 75.7}}}, "values": {"mean_surface_energy_J_per_m2": null, "ionisation_energy_eV": null, "electron_affinity_eV": null}, "ground_state": {"method": "r²SCAN+U", "program": "dft", "energy_above_hull_meV_per_atom": 10, "magnetic_order": "ferromagnetic", "kind_of_order_is_decided_in_this_method": false}, "notes_on_the_results": {"notes": ["Those differ slightly, which adds to the error of any difference between the runs, and can by itself fail a check.", "As cut, the slab has an electric field inside, from a polar cut or from charge that passes between its sides, and it wasn't relaxed. Another termination of this face needn't have one. Such a field tilts a slab's levels, and makes its energy depend on its thickness. So its figures are unreliable, and none is given as a value.", "The remaining notes are on the crystal's structure and ground state.", "The magnetic order is undecided, since the lowest states are too close to rank with confidence.", "The crystal has moments on Cu, which has no U, and in our tests on such compounds the gap in r²SCAN+U was typically a third of HSE06's."], "on_the_method": {"known_error": "None applies, since it gives no value."}}, "run_times": {"this_property": ["The learned potential PET-OMat, first guess at the structure, which DFT may not use (18 atoms): 9 s on 4 vCPUs (AMD EPYC).", "The learned potential PET-OMat, screening and relaxations of candidate slabs, 6 runs: from 95 s (at most 96 atoms, 1 face) to 6.6 min (at most 96 atoms, 12 faces) on 16 vCPUs, summing to 17 min.", "r²SCAN+U single point, 22 runs (spin-polarised): from 19 s (18 atoms, 72 k-points) to 9.3 min (90 atoms, 60 k-points, cell with vacuum) on 16 vCPUs (AMD EPYC), summing to 49 min.", "r²SCAN+U single point (18 atoms, 4×4×4 k-mesh, spin-polarised): 23 s on 4 vCPUs (AMD EPYC).", "r²SCAN+U single point (108 atoms, 40 k-points, spin-polarised, cell with vacuum): 12 min on 32 vCPUs (Intel Xeon).", "r²SCAN+U relaxation in a fixed cell, 5 runs (spin-polarised, cell with vacuum): from 62 s (54 atoms, 6 k-points, 5 steps) to 7.0 min (108 atoms, 8 k-points, 7 steps) on 16 vCPUs (AMD EPYC), summing to 17 min.", "r²SCAN+U single point with band energies, 3 runs (bands at 22 k-points, spin-polarised, cell with vacuum): from 3.5 min (90 atoms, 15 k-points) to 9.4 min (108 atoms, 10 k-points) on 16 vCPUs (AMD EPYC), summing to 19 min.", "r²SCAN+U single point with band energies (18 atoms, 36 k-points, bands at 1 k-point, spin-polarised): 19 s on 4 vCPUs (AMD EPYC).", "HSE06 single point with band energies (18 atoms, 36 k-points, bands at 1 k-point, spin-polarised): 40 s on 16 vCPUs (AMD EPYC).", "HSE06 single point, 2 runs (54 atoms, 6 k-points, spin-polarised, cell with vacuum): 3.5 to 5.9 min each on 16 vCPUs (AMD EPYC).", "r²SCAN+U relaxation in a fixed cell (72 atoms, 6 k-points, spin-polarised, cell with vacuum, 10 steps): 33 min on 16 vCPUs (AMD EPYC).", "Together these used 45 vCPU-hours.", "These runs were for 6 cuts of its faces together."]}}